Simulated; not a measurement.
{"formula": "Rb3K2IrO6", "space_group": "C2/m", "property": "electric field gradients and quadrupole couplings", "method": {"name": "r²SCAN", "program": "dft", "known_error": "These runs use the DFT code's usual PAW data, as the ground state did."}, "notes": ["The gradients are for atoms at rest. Vzz is the tensor's principal value of largest size. A coupling is the size of eQVzz/h, for the isotope's tabulated quadrupole moment Q (Stone, IAEA, INDC(NDS)-0833, 2021). A site's number counts its element's sites in the structure's order.", "Spin–orbit coupling is left out, which can move the gradients at and beside Ir. In our tests it moved some heavy elements' by next to nothing, and Bi's in Bi₂Se₃ by over half.", "The gradients are those of the magnetic state, whose order, uneven filling of the orbitals or slight distortion can give a site a gradient or an asymmetry that the structure's symmetry forbids. Where it makes a site's atoms differ, the largest is given. An NQR line leaves out the hyperfine field of that order, which would split it.", "The gradient at Ir depends on how its open d shell is filled, which spin–orbit coupling, left out here, can change. In our tests on four salts of Fe with nearly degenerate d orbitals, the splittings were mostly 1.6 to 3 times too large.", "The remaining notes are on the crystal's structure and ground state.", "Without a U, r²SCAN can turn an insulating oxide or halide with moments into a metal.", "The magnetic orders were compared without spin–orbit coupling, which is strong on Ir, and can change which is lowest.", "r²SCAN can give a metal moments that are too large, or that the real one lacks, and can choose the wrong order."], "values": {"sites": {"Rb1": {"Vzz_1e21_V_per_m2": -14.7, "asymmetry": 0.34, "isotope": "87Rb", "quadrupole_coupling_size_MHz": 47.4, "highest_NQR_line_MHz": 24.1}, "Rb2": {"Vzz_1e21_V_per_m2": -9.45, "asymmetry": 0.43, "isotope": "87Rb", "quadrupole_coupling_size_MHz": 30.5, "highest_NQR_line_MHz": 15.7}, "K": {"Vzz_1e21_V_per_m2": 4.18, "asymmetry": 0.12, "isotope": "39K", "quadrupole_coupling_size_MHz": 6.09, "highest_NQR_line_MHz": 3.05}, "Ir": {"Vzz_1e21_V_per_m2": -10.3, "asymmetry": 0.13, "Vzz_axis": "towards a neighbouring O", "isotope": "191Ir", "quadrupole_coupling_size_MHz": 203, "highest_NQR_line_MHz": 102}, "O1": {"Vzz_1e21_V_per_m2": 7.93, "asymmetry": 0.01, "isotope": "17O", "quadrupole_coupling_size_MHz": 4.91, "highest_NQR_line_MHz": 1.47}, "O2": {"Vzz_1e21_V_per_m2": 7.14, "asymmetry": 0.46, "isotope": "17O", "quadrupole_coupling_size_MHz": 4.42, "highest_NQR_line_MHz": 1.28}}}, "structure": {"cell": {"a": 6.421, "b": 10.982, "c": 6.429, "beta": 109.86}, "sites": [["Rb", "2a", 0, 0, 0], ["Rb", "4g", 0, 0.3278, 0], ["K", "4h", 0, 0.166, 0.5], ["Ir", "2d", 0, 0.5, 0.5], ["O", "4i", 0.3178, 0, 0.6859], ["O", "8j", 0.1853, 0.3764, 0.6827]], "relaxed_in": "r²SCAN", "starting_structure": "a calculated one from the Alexandria database"}, "ground_state": {"method": "r²SCAN", "program": "dft", "energy_above_hull_meV_per_atom": 0, "magnetic_order": "ferromagnetic"}, "notes_on_the_results": {"notes": ["By Löwdin's projections in the DFT code, Ir's d orbitals hold 6.47 electrons, and dxy + dx²−y² − (dxz + dyz)/2 − dz² is −0.12, with z along the axis of Vzz. These counts move charge from anions to cations, so they compare only between sites with like neighbours, and to about 0.03 electron. A positive imbalance makes Vzz more positive, but uneven p orbitals, which aren't counted, often outweigh it.", "The gradient at Ir is less sure than the known error says.", "At Rb1, Rb2, K, O1 and O2, a coarser mesh of k-points may change the gradient by up to a quarter, or by 0.04 × 10²¹ V/m² where it is small."]}, "run_times": {"this_property": ["r²SCAN single point with electric field gradients (12 atoms, 864 k-points, spin-polarised): 50 s on 16 vCPUs (Intel Xeon).", "r²SCAN single point with electric field gradients on a coarser k-mesh as a check (12 atoms, 8×8×8 k-mesh, spin-polarised): 76 s on 16 vCPUs (Intel Xeon).", "r²SCAN single point (12 atoms, 8×8×8 k-mesh, spin-polarised): 57 s on 16 vCPUs (AMD EPYC).", "Together these used 49 vCPU-minutes."]}}